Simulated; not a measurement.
{"formula": "C12H13N5O5", "space_group": "P2_1", "property": "orbital make-up of the electronic states", "method": {"name": "r²SCAN+rVV10, with Löwdin's projections of the states", "program": "our DFT code", "known_error": "In our tests on 61 crystals, our DFT code and VASP agreed within 0.05 eV on a centre and 1 point on a share nine times in ten, but another choice of orbitals often changes a share by 10 to 60% of itself, and typically moves a centre by 0.1 eV, or by 0.3 for an early metal's d and 0.7 for a metal's p."}, "notes": ["Our DFT code projects the states on free atoms' orbitals, made orthogonal by Löwdin's method, and our own script averages over energy, so counts and shares are approximate.", "A shell's centre is the mean energy of the middle 80% of its filled states, over all its element's atoms, and its marks are the means around their 10% and 90% points. Its count includes its share of the bonds, so a formally empty shell has one too.", "Energies are from the valence-band top, and states are counted down to −12 eV. A shell may have gaps between its marks, so its centre is a mean and needn't be a level. Weight in a distant band can pull a mark far out, and the centre too.", "The shares of the highest filled and the lowest empty state are means over any states that are degenerate with them. Those within 0.3 eV can differ, since a flatter band nearby can outweigh that state.", "The rest of the states lies in shells that aren't named, such as most elements' outer s, or in no orbital, as between the atoms.", "The remaining notes are on the crystal's structure and ground state.", "In a crystal of molecules, the gap in r²SCAN+rVV10 was typically 35 to 45% narrower than by G₀W₀ in our tests."], "caution": "Some of these results are doubtful; see the notes after them.", "values": {"filled_shells": {"C 2p": {"electrons_per_atom": 2.4, "centre_eV": -5.49, "lower_mark_eV": -9.8, "upper_mark_eV": -1.0}, "H 1s": {"electrons_per_atom": 0.5, "centre_eV": -7.18, "lower_mark_eV": -10.2, "upper_mark_eV": -3.9}, "O 2p": {"electrons_per_atom": 4.8, "centre_eV": -4.27, "lower_mark_eV": -8.6, "upper_mark_eV": -1.4}, "N 2p": {"electrons_per_atom": 3.5, "centre_eV": -5.35, "lower_mark_eV": -9.8, "upper_mark_eV": -1.7}}, "shares_within_0.3_eV_of_the_valence_band_top_percent": {"C 2p": 71, "O 2p": 25, "N 2p": 2, "the rest": 1}, "shares_within_0.3_eV_of_the_conduction_band_bottom_percent": {"C 2p": 62, "N 2p": 26, "O 2p": 7, "the rest": 5}, "shares_of_the_highest_filled_state_percent": {"C 2p": 69, "O 2p": 26, "N 2p": 4, "the rest": 1}, "shares_of_the_lowest_empty_state_percent": {"C 2p": 58, "N 2p": 28, "O 2p": 7, "the rest": 6}}, "structure": {"cell": {"a": 6.862, "b": 14.864, "c": 6.926, "beta": 118.55}, "sites": [["C", "2a", 0.0128, 0, 0.3262], ["C", "2a", 0.008, 0.716, 0.5919], ["C", "2a", 0.0287, 0.7676, 0.3076], ["C", "2a", 0.044, 0.5254, 0.8909], ["C", "2a", 0.1101, 0.067, 0.0618], ["C", "2a", 0.1477, 0.8358, 0.1004], ["C", "2a", 0.1489, 0.4533, 0.6258], ["C", "2a", 0.2306, 0.0182, 0.4954], ["C", "2a", 0.2315, 0.7764, 0.4991], ["C", "2a", 0.3232, 0.0825, 0.2314], ["C", "2a", 0.3858, 0.0588, 0.4471], ["C", "2a", 0.4057, 0.8194, 0.4833], ["H", "2a", 0.0648, 0.1876, 0.3139], ["H", "2a", 0.0615, 0.0852, 0.8934], ["H", "2a", 0.1291, 0.8617, 0.9462], ["H", "2a", 0.1536, 0.9686, 0.6975], ["H", "2a", 0.2769, 0.2102, 0.7317], ["H", "2a", 0.2819, 0.3729, 0.3818], ["H", "2a", 0.3304, 0.4762, -0.0072], ["H", "2a", 0.3441, 0.3127, 0.201], ["H", "2a", 0.3836, 0.7066, 0.9555], ["H", "2a", 0.4441, 0.1134, 0.1936], ["H", "2a", 0.4182, 0.6212, 0.1019], ["H", "2a", 0.4713, 0.883, 0.2534], ["H", "2a", 0.4468, 0.5692, 0.4222], ["O", "2a", 0.0928, 0.4338, 0.4273], ["O", "2a", 0.2493, 0.5107, 0.0571], ["O", "2a", 0.2905, 0.996, 0.7041], ["O", "2a", 0.3376, 0.433, 0.7854], ["O", "2a", 0.4618, 0.6837, 0.1075], ["N", "2a", 0.0197, 0.2951, 0.896], ["N", "2a", 0.1108, 0.2282, 0.6292], ["N", "2a", 0.2156, 0.7435, 0.6763], ["N", "2a", 0.349, 0.8492, 0.2766], ["N", "2a", 0.392, 0.3336, 0.3565]], "relaxed_in": "r²SCAN+rVV10", "starting_structure": "a measured one from the Crystallography Open Database"}, "ground_state": {"method": "r²SCAN+rVV10", "program": "our DFT code", "energy_above_hull_meV_per_atom": 157, "magnetic_order": "none"}, "notes_on_the_results": {"notes": ["What a shell has below the lowest energy that is counted, as in the 2s bands of N, O and F, is left out, so its count can be short. That limit may run through a band here, so the marks and centres of H 1s may depend on it."]}, "run_times": {"this_property": ["Our DFT code, r²SCAN+rVV10 single point with density of states (70 atoms, 48 k-points, 324-point k-mesh for the density of states): 3.0 min on 16 vCPUs (AMD EPYC)."]}}